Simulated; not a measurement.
{"formula": "La3Rh4Al2", "space_group": "C2/m", "property": "optical response and colour of a metal", "method": {"name": "r²SCAN", "program": "dft", "known_error": "In our tests on 21 metals, its reflectance near 633 nm missed the measured one by 4 percentage points in the median, but by 19 to 28 in copper, TiN and AuAl₂, and in an earlier test by 38 in VN."}, "notes": ["The spectrum is that of independent particles, without local fields or spin–orbit coupling. The free electrons' damping isn't calculated, but taken as 0.1 eV. The transitions between bands are smeared by 0.1 eV, and their lifetimes, which would smooth peaks and dips, are left out.", "A reflectance is a flat surface's at normal incidence, and the colour is that of its mirror reflection in daylight. They and ε are means over polarisations. The film is free-standing and has that mean ε, and the sunlight is AM1.5G. The sphere is far smaller than the wavelength, and a value for a range is a mean over photon energy.", "r²SCAN misplaces the f levels of La, so the transitions from or to them are unreliable.", "The lowest plasmon is taken as the first energy at which ε₁ rises through zero with an ε₂ under 2, or under 5 if that zero is sharp. The strongest peak of energy loss can lie far higher. Over 8 eV ε₁ often grazes zero, so the plasmon can be many eV wide, and another zero could have counted. Its energy hasn't been tested against measurement."], "values": {"unscreened_plasma_energy_of_free_electrons_eV": 3.29, "least_unscreened_plasma_energy_over_polarisations_eV": 2.66, "polarisation_of_plasmon_and_onset": "in the direction in which the crystal conducts best", "lowest_plasmon_eV": 12.23, "interband_onset_eV": null, "reflectance_percent": {"450 nm": 52, "550 nm": 53, "633 nm": 54, "650 nm": 54}, "permittivity_at_633_nm": {"ε1": 0.76, "ε2": 20}, "interband_ε2": {"0.5 eV": 70, "0.75 eV": 46, "1 eV": 33, "1.25 eV": 26, "1.5 eV": 23, "2 eV": 20, "3 eV": 14, "5 eV": 6.2}, "colour_CIELAB": {"L*": 78, "a*": 0, "b*": 1, "C*": 1}, "sunlight_absorbed_by_an_opaque_piece_percent": 42, "daylight_through_a_10_nm_film_percent": 24, "width_of_hyperbolic_range_eV": 0.0, "absorption_of_a_small_sphere_in_water_um2_per_um3": {"400 to 700 nm": 15, "700 to 1350 nm": 5.6}, "mean_interband_ε2_from_800_to_2500_nm": 37}, "structure": {"cell": {"a": 10.664, "b": 4.162, "c": 8.704, "beta": 98.04}, "sites": [["La", "2a", 0, 0, 0], ["La", "4i", 0.3813, 0, 0.6199], ["Rh", "4i", 0.0974, 0, 0.639], ["Rh", "4i", 0.2886, 0, 0.9085], ["Al", "4i", 0.3173, 0, 0.2064]], "relaxed_in": "r²SCAN", "starting_structure": "a calculated one from the Alexandria database"}, "ground_state": {"method": "r²SCAN", "program": "dft", "energy_above_hull_meV_per_atom": 60, "magnetic_order": "none"}, "notes_on_the_results": {"notes": ["The free electrons' plasma energy is 3.29 eV (4.0 along b, 3.0 along c and 2.7 perpendicular to the bc plane). The plasmon is given for light polarised in the direction in which the crystal conducts best. With the transitions between bands, the lowest plasmon lies at 12.23 eV, where that polarisation's ε₁ rises through zero and ε₂, with the free electrons' part, is 1.2.", "For light polarised in the direction in which the crystal conducts best, the ε₂ of the transitions between bands is already over 1 at 0.3 eV, the lowest energy that is looked at, so no onset is given. A clear window, in which it stays under 1 just above the plasmon, is looked for only where the plasmon lies under 5 eV.", "At 633 nm, by axis, ε is −3.7 + 20i along b, 0.13 + 24i at 31° from c and 5.8 + 18i at 23° from a. Depending on the polarisation, the reflectance runs from 47 to 57%, a contrast of 10 points.", "The absorption of a small sphere of it in water has no strong, clear peak between 0.5 and 5 eV, but rises to 87 μm² per μm³ by 5 eV. The sphere's plasmon needs ε₁ near −3.5 and a small ε₂.", "From 1.20 eV to 3.27 eV, ε₁ is negative for one polarisation and positive for another. But to count as hyperbolic it has to be larger in size than ε₂ in both, and no such range is 0.05 eV wide. Within that stretch it comes nearest at 1.56 eV, where ε is −6.9 + 23i along b and 4.9 + 17i at 26° from a."]}, "run_times": {"this_property": ["r²SCAN single point with independent-particle optics (9 atoms, 384 k-points, 166 bands, k·p interpolation between the k-points): 65 s on 16 vCPUs (AMD EPYC)."]}}